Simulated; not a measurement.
{"formula": "Ta2Ru3Rh3", "space_group": "Pmmm", "property": "magnetic moments under pressure", "method": {"name": "r²SCAN, from cells of slightly less and more volume with the shape and atoms relaxed, at 0 K", "program": "dft", "known_error": "In our tests of r²SCAN on three strongly magnetic metals, the net moment's fall with pressure was within 12% of the measured one in two of them, but three times too small in YFe₂, and in 29 crystals whose d ln m/d ln V was 1 or more, another meta-GGA found no magnetic order in half, and typically differed by a factor of two in the rest."}, "notes": ["The values leave out spin–orbit coupling."], "caution": "The crystal's structure or ground state is in some doubt; see the notes after the results.", "values": {"log_moment_slope_with_log_volume": null, "hydrostatic_bulk_modulus_GPa": 291}, "structure": {"cell": {"a": 3.862, "b": 3.872, "c": 7.734}, "sites": [["Ta", "2q", 0, 0, 0.2491], ["Ru", "1b", 0.5, 0, 0], ["Ru", "1d", 0.5, 0, 0.5], ["Ru", "1e", 0, 0.5, 0], ["Rh", "1g", 0, 0.5, 0.5], ["Rh", "2t", 0.5, 0.5, 0.251]], "relaxed_in": "r²SCAN", "starting_structure": "a calculated one from the Alexandria database"}, "ground_state": {"method": "r²SCAN", "program": "dft", "energy_above_hull_meV_per_atom": 27, "magnetic_order": "ferromagnetic", "kind_of_order_is_decided_in_this_method": false}, "notes_on_the_results": {"notes": ["With 2% less and more volume (steps of 0.02 in ln V), and the shape and atoms relaxed, in the same magnetic order, the pressure changes by +6.11 and −5.55 GPa, which is a bulk modulus of 291 GPa. Each 1% of volume changes a by 0.34%, b by 0.32% and c by 0.34%.", "The moments are too weak for a slope, at 0.038 μB per atom. From the squeezed cell to the stretched one, the integral of the spin density's size is 0.000, 0.038 and 0.060 μB per atom.", "The remaining notes are on the crystal's structure and ground state.", "The magnetic order is undecided, since the lowest states are too close to rank with confidence. DFT often gives a metal weak moments that the real one lacks, so this one's may not be real."]}, "run_times": {"this_property": ["r²SCAN relaxation in a fixed cell, 11 runs (8 atoms, 800 k-points, spin-polarised): from 33 s (3 steps) to 80 s (2 steps) on 16 vCPUs, summing to 11 min."]}}